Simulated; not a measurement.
{"formula": "Ba2Zn(BO3)2", "space_group": "R-3m", "property": "orbital make-up of the electronic states", "method": {"name": "r²SCAN, with Löwdin's projections of the states", "program": "our DFT code", "known_error": "In our tests on 61 crystals, our DFT code and VASP agreed within 0.05 eV on a centre and 1 point on a share nine times in ten, but another choice of orbitals often changes a share by 10 to 60% of itself, and typically moves a centre by 0.1 eV, or by 0.3 for an early metal's d and 0.7 for a metal's p."}, "notes": ["Our DFT code projects the states on free atoms' orbitals, made orthogonal by Löwdin's method, and our own script averages over energy, so counts and shares are approximate.", "A shell's centre is the mean energy of the middle 80% of its filled states, over all its element's atoms, and its marks are the means around their 10% and 90% points. Its count includes its share of the bonds, so a formally empty shell has one too.", "What a shell has below the lowest energy that is counted, as in the 2s bands of N, O and F, is left out, so its count can be short.", "In our tests against measurement (in arXiv:1505.05245 and arXiv:2007.11150), r²SCAN put the d states of Zn and Cd 1.6 to 3.2 eV too high.", "Energies are from the valence-band top, and states are counted down to −12 eV, or −17 for Ba 5p and Zn 3d. A shell may have gaps between its marks, so its centre is a mean and needn't be a level. Weight in a distant band can pull a mark far out, and the centre too.", "The shares of the highest filled and the lowest empty state are means over any states that are degenerate with them. Those within 0.3 eV can differ, since a flatter band nearby can outweigh that state.", "The empty d shell of Ba is projected on for the shares, and not for the counts.", "The d shell of Ba is wide enough to take in part of the neighbours' states, so its weight in the filled states can be too high.", "These states are calculated without spin–orbit coupling, which would split Ba 5p.", "The remaining notes are on the crystal's structure and ground state.", "The gap in r²SCAN is typically 20 to 30% too narrow, by our tests."], "caution": "Some of these results are doubtful; see the notes after them.", "values": {"filled_shells": {"Ba 5p": {"electrons_per_atom": 5.9, "centre_eV": -10.59, "lower_mark_eV": -11.1, "upper_mark_eV": -9.0}, "Zn 3d": {"electrons_per_atom": 10.0, "centre_eV": -4.24, "lower_mark_eV": -5.5, "upper_mark_eV": -2.4}, "B 2p": {"electrons_per_atom": 1.1, "centre_eV": -4.15, "lower_mark_eV": -6.4, "upper_mark_eV": -2.6}, "O 2p": {"electrons_per_atom": 5.2, "centre_eV": -2.49, "lower_mark_eV": -5.8, "upper_mark_eV": -0.5}}, "shares_within_0.3_eV_of_the_valence_band_top_percent": {"O 2p": 95, "Ba 5d": 1, "Zn 3d": 1, "the rest": 2}, "shares_within_0.3_eV_of_the_conduction_band_bottom_percent": {"B 2p": 18, "O 2p": 4, "Ba 5d": 1, "the rest": 77}, "shares_of_the_highest_filled_state_percent": {"O 2p": 99, "the rest": 1}, "shares_of_the_lowest_empty_state_percent": {"B 2p": 17, "O 2p": 2, "Ba 5d": 1, "the rest": 80}}, "structure": {"cell": {"a": 5.361, "c": 16.569}, "sites": [["Ba", "6c", 0, 0, 0.2239], ["Zn", "3a", 0, 0, 0], ["B", "6c", 0, 0, 0.4107], ["O", "18h", 0.1493, 0.8507, 0.5893]], "relaxed_in": "r²SCAN", "starting_structure": "a calculated one from the Open Quantum Materials Database"}, "ground_state": {"method": "r²SCAN", "program": "our DFT code", "energy_above_hull_meV_per_atom": 22, "magnetic_order": "none"}, "notes_on_the_results": {"notes": ["The highest energy at which Ba 5p holds most of the states is −9.98 eV, and the next band begins 2.70 eV above that.", "The rest of the states lies in shells that aren't named, such as most elements' outer s, or in no orbital, as between the atoms. At the conduction-band bottom it is so large that the named shells are a poor description. Most metals' empty p shells aren't projected on, so their neighbours' counts and shares take in part of that weight.", "The remaining notes are on the crystal's structure and ground state.", "The crystal lies 22 meV per atom above another structure of this formula, in space group Pca2_1."]}, "run_times": {"this_property": ["Our DFT code, r²SCAN single point with density of states, 2 runs (11 atoms, 6×6×6 k-mesh, 13×13×13 k-mesh for the density of states): 12 to 15 s each on 16 vCPUs (AMD EPYC).", "Of these, the runs added for the analysis of the shells (methods run: r²SCAN) used 3.2 vCPU-minutes.", "Of these, the runs added for the analysis of the band edges (methods run: r²SCAN) used 4.0 vCPU-minutes.", "A calculation may also rest on runs that weren't added for it."]}}